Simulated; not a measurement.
{"formula": "SrLa3Co", "space_group": "Cmmm", "property": "orbital make-up of the electronic states", "method": {"name": "r²SCAN, with Löwdin's projections of the states", "program": "our DFT code", "known_error": "In our tests on 61 crystals, our DFT code and VASP agreed within 0.05 eV on a centre and 1 point on a share nine times in ten, but another choice of orbitals often changes a share by 10 to 60% of itself, and typically moves a centre by 0.1 eV, or by 0.3 for an early metal's d and 0.7 for a metal's p."}, "notes": ["Our DFT code projects the states on free atoms' orbitals, made orthogonal by Löwdin's method, and our own script averages over energy, so counts and shares are approximate.", "A shell's centre is the mean energy of the middle 80% of its filled states, over all its element's atoms, and its marks are the means around their 10% and 90% points. Its count includes its share of the bonds, so a formally empty shell has one too.", "Energies are from the Fermi level, and states are counted down to −12 eV, or −17 for La 5d. A shell may have gaps between its marks, so its centre is a mean and needn't be a level. Weight in a distant band can pull a mark far out, and the centre too.", "Densities of states are of both spins, and are converged to about 5%, except beside narrow peaks and in dips. Those at the Fermi level are averaged over about 0.1 eV, so beside a steep edge they take in its tail.", "The rest of the states lies in shells that aren't named, such as most elements' outer s, or in no orbital, as between the atoms. Most metals' empty p shells aren't projected on, so their neighbours' counts and shares take in part of that weight.", "The empty d shell of Sr is projected on for the shares, and not for the counts.", "The d shells of Sr and La are wide enough to take in part of the neighbours' states, so their weight in the filled states and at the Fermi level can be too high.", "The f shell of La is empty in the free atom, so its count is mixed in from other states, and its weight in the filled states and at the Fermi level depends much on the projection.", "The remaining notes are on the crystal's structure and ground state.", "r²SCAN puts the magnetic metals Cr, Fe and Co too low in energy beside many of their compounds, so one that has been made can seem unstable, most of all where that element is among its competing phases."], "structure": {"cell": {"a": 8.303, "b": 16.151, "c": 5.484}, "sites": [["Sr", "4i", 0, 0.1232, 0], ["La", "4f", 0.25, 0.25, 0.5], ["La", "4h", 0.2802, 0, 0.5], ["La", "4i", 0, 0.3716, 0], ["Co", "4j", 0, 0.3677, 0.5]], "relaxed_in": "r²SCAN", "starting_structure": "a calculated one from the Alexandria database"}, "values": {"filled_shells": {"La 5d": {"electrons_per_atom": 2.3, "centre_eV": -1.35, "lower_mark_eV": -2.5, "upper_mark_eV": -0.2}, "La 4f": {"electrons_per_atom": 0.1, "centre_eV": -1.29, "lower_mark_eV": -2.2, "upper_mark_eV": -0.2}, "Co 3d": {"electrons_per_atom": 7.9, "centre_eV": -1.9, "lower_mark_eV": -2.3, "upper_mark_eV": -1.3}}, "states_at_the_fermi_level_per_eV_per_atom": 1.43, "mean_states_per_eV_per_atom_in_ranges_from_the_fermi_level": {"−1.5 to 0 eV": 0.93, "−0.3 to 0 eV": 0.95, "0 to 0.3 eV": 1.7, "0 to 1.5 eV": 1.74}, "shares_at_the_fermi_level_percent": {"La 5d": 65, "Sr 4d": 11, "Co 3d": 6, "La 4f": 6, "the rest": 12}, "states_at_the_fermi_level_per_eV_per_atom_of_its_element": {"Sr 4d": 0.82, "La 5d": 1.55, "La 4f": 0.13, "Co 3d": 0.42}}, "ground_state": {"method": "r²SCAN", "program": "our DFT code", "energy_above_hull_meV_per_atom": 101, "magnetic_order": "none"}, "notes_on_the_results": {"notes": ["Within 1.5 eV of the Fermi level the density of states, per eV and atom and averaged over about 0.1 eV, is highest (1.96) at the upper end of that range. Within 1.5 eV of the Fermi level it is lowest (0.71) at −0.75 eV."]}, "run_times": {"this_property": ["Our DFT code, r²SCAN single point with density of states, 2 runs (10 atoms, 175 k-points, 972-point k-mesh for the density of states): 46 to 47 s each on 16 vCPUs (AMD EPYC).", "Of these, the runs added for the analysis of the shells (methods run: r²SCAN) used 12 vCPU-minutes.", "Of these, the runs added for the analysis of the Fermi level (methods run: r²SCAN) used 13 vCPU-minutes.", "A calculation may also rest on runs that weren't added for it."]}}